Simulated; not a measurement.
{"formula": "Rb2MgH4", "space_group": "Pnma", "property": "band gap's change with temperature", "method": {"name": "the non-adiabatic theory of Allen, Heine and Cardona, with r²SCAN's electrons and harmonic phonons from displaced atoms in a supercell", "program": "VASP 6.6.1, with our DFT code for the Born charges and the electronic permittivity; UPET 0.3.1 for the learned potentials; phonopy 4.13.0 to test the phonons; and our own scripts for the force constants, the longest polar waves and Fröhlich's estimate", "known_error": "In our tests on tetrahedral group IV, III–V and II–VI semiconductors, 12 slopes near 300 K were typically 12% off measurement, mostly too gentle, and 15 zero-point shifts 40% off (most against the values in Miglio et al., arXiv:2011.12765), mostly too large in size, but other crystals may err far more: in LiH the method missed nearly all of the gap's measured fall from 0 to 300 K."}, "notes": ["The phonons were calculated in one supercell, of 56 atoms and with one wave vector for its electrons, and interpolated to a mesh of 10×12×8, with a correction for longer polar waves.", "A broadening of the levels by 20 meV leaves the polar phonons' part of the slope unsure by about 20%, and usually too steep.", "Each shift, and each change of the cell, is from the static crystal, whose atoms are at rest. A band edge's shift is positive upward in energy. The edges' wave vectors are the ground state's, and a real or warm crystal may order its valleys otherwise. Excitons, spin–orbit coupling and the phonons' anharmonicity are left out.", "Fröhlich's binding, αħω, is what the field of the polar phonons alone would give a carrier at its band edge, and is only for comparison. Its mass is the square of the mean of √m over directions and over the edge's bands, a polar phonon's energy from the edge.", "A band edge's k is in the reciprocal vectors of the cell that is given.", "The remaining notes are on the crystal's structure and ground state.", "The gap in r²SCAN is typically 20 to 30% too narrow, by our tests."], "caution": "Some of these results are doubtful; see the notes after them.", "values": {"slope_at_300_K_meV_per_K": null, "zero_point_shift_meV": null, "shift_at_300_K_meV": null}, "structure": {"cell": {"a": 8.136, "b": 6.319, "c": 11.138}, "sites": [["Rb", "4c", 0.009, 0.25, 0.1979], ["Rb", "4c", 0.3462, 0.25, 0.9151], ["Mg", "4c", 0.2762, 0.25, 0.5794], ["H", "4c", 0.188, 0.25, 0.4259], ["H", "4c", 0.5013, 0.25, 0.5801], ["H", "8d", 0.1935, 0.0126, 0.6534]], "relaxed_in": "r²SCAN", "starting_structure": "a calculated one from the Materials Project"}, "ground_state": {"method": "r²SCAN", "program": "our DFT code", "energy_above_hull_meV_per_atom": 27, "band_gap_eV": 4.44, "magnetic_order": "none"}, "notes_on_the_results": {"notes": ["No value is given.", "With harmonic phonons, H would move by over 0.25 Å along each axis at 300 K, which is too far for this theory. That rests on its softest modes, which depend on the functional and the supercell.", "The run's numbers follow all the same, and may be far off.", "At a fixed lattice, zero-point motion moves the valence edge (at a point near k = (0, 0.23, 0)) by +503 meV and the conduction edge (at the zone-boundary point k = (0, 0.5, 0.5)) by −271, and so the gap by −774.", "At 300 K these are +687, −352 and −1039 meV.", "For comparison, the long-range field of polar phonons alone would bind a hole by 419 meV (α = 7.8, with ⟨√m⟩² = 2.5 electron masses), and an electron by 234 meV (α = 4.3, with ⟨√m⟩² = 0.76 electron masses).", "That is Fröhlich's αħω, with ε∞ = 2.7, ε₀ = 11.5 and a mean polar phonon of 54 meV.", "The phonons' mean energy is 59 meV.", "The atoms' root mean square displacements along one axis at 0 and 300 K are, in pm: H 18.8 and 28.4; Mg 7.0 and 15.6; Rb 6.1 and 18.7.", "The thermal expansion is left out, since in the learned potential PET-OMAD, which relaxes the structure in place of DFT, some modes change so steeply with strain that the approximation fails by 300 K, as it does near a soft mode or in a very anharmonic crystal.", "Taken at face value it gives a mean linear coefficient of 115 × 10⁻⁶/K.", "Without the expansion there are no totals.", "At a fixed lattice, the gap changes by −1.385 meV/K near 300 K.", "None of these shifts is settled.", "Halving that mesh moves the shifts at 0 and 300 K by 29 and 10 meV, and the slope by 0.15 meV/K.", "A hole couples so strongly that it may well trap itself, which this theory leaves out.", "Another valley lies close to the conduction edge, and may shift differently.", "H and Rb move so far that anharmonicity, which is left out, probably matters at 300 K.", "In VASP's runs for the vibrations, the gap between the wave vectors of the ground state's edges is 4.43 eV before any shift.", "The remaining notes are on the crystal's structure and ground state.", "The crystal lies 27 meV per atom above another structure of this formula, one built by analogy in space group I4/mmm."]}, "run_times": {"this_property": ["Our DFT code, r²SCAN single point (28 atoms, 16 k-points): 12 s on 4 vCPUs (AMD EPYC).", "Our DFT code, r²SCAN DFPT permittivity and Born charges with their ground state (28 atoms, 16 k-points, further k-points of its own for the field's response): 15 s on 16 vCPUs (AMD EPYC).", "The learned potential PET-OMAD, relaxation, and quasi-harmonic phonons in supercells (28-atom unit cell): 7.2 min on 4 vCPUs (AMD EPYC).", "Our DFT code, r²SCAN single point with band energies, 2 runs (28 atoms, 16 k-points, bands at 7 k-points): 14 s each on 4 vCPUs."]}}